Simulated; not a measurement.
{"property": "core-level binding energies and their shifts (XPS)", "surface": "bare Co(0001)", "species": "AsH3 (arsine), after a reaction on the surface. It is split into As (bonded to the surface's Co) and 3 × H (bonded to the surface's Co). Within the adsorbate 3 As–H bonds opened.", "structure_from": "r²SCAN+rVV10 in our DFT code relaxed it, after a search with a learned potential. That search was for the whole adsorbate and met this product on the way, so other products may lie lower, and the barrier to it wasn't calculated. In that functional it lies at -3.52 eV from the clean slab and the free adsorbate.", "series": ["Core levels of the products of the adsorption of the hydrides of Ge, As, Se and Br on bare Co(0001), changing the element", "Core levels of the products of the adsorption of the hydrides of group 15 on bare Co(0001), changing the element", "Core levels of the products of the adsorption of the compounds MH3 on bare Co(0001), changing the central atom M", "Core levels of the products of the adsorption of AsH3 on the close-packed faces of bare metals, changing the metal", "Core levels of the products of the adsorption of AsH3 on the metals, nitrides and oxides that meet in selective deposition, changing the surface"], "slab": "The slab was cut from the bulk crystal, with 4 atomic layers. The lowest 2 are held at the bulk's places. Here its cell has 64 Co, As and 3 H in all, on 0.84 nm², which makes 1.19 of the added species per nm².", "definition": "A binding energy is the energy that takes one electron out of that atom's core shell, with the other electrons relaxed and the nuclei held, as in the main line of an X-ray photoelectron spectrum (XPS). It counts from the Fermi level. For a shift from a gas, the clean face's work function is added. A shift is this line less the other, so that a positive one is a higher binding energy. Its initial-state part is the change in the depth of the shell's Kohn–Sham level without a hole, and its final-state part is the rest, which is negative where the hole is better screened. Satellites, multiplets and vibrations are left out.", "method": "Plane-wave PAW DFT in VASP 6.6.1, in r²SCAN, RPBE and PBEsol, all on that one structure, with a cutoff of 450 eV, real-space projectors, Gaussian smearing of 0.15 eV, a shifted 3×3 mesh, and the Coulomb kernel cut off across the vacuum. The PAW files are Co, As_GW and H. Each energy is the difference of two self-consistent total energies, with and without the hole (ΔSCF). The hole is spherical and has no spin, and the rest of the core is frozen. The runs are spin-polarised, with a free moment. The electron goes to the Fermi level. Our own classical correction, for a charge and its mirror image with the calculated dipole, takes out the repulsion of the hole's periodic images. Charges are Bader's, from critic2, and count the hole's own. They're only a rough guide to a shift, since a hole makes its atom's basin swell, and the border between two atoms of one element moves easily. So a species' gain of Bader electrons overstates what the hole draws from the slab, most of all where its atom is bonded to the surface. A bond here is a distance within about 0.4 Å of the sum of two covalent radii.", "scale": "The calculation gives only differences, so each functional is made to match one measured line of each element, which no shift depends on: As 3d5/2 at 41.7 eV from the Fermi level in arsenic (as given by the X-Ray Data Booklet); Co 2p3/2 at 778.06 eV from the Fermi level in CoTe₂ (as given by Shelke et al., 2025).", "known_errors": "Our lab check was on faces of metals, clean and with atoms or small molecules. r²SCAN missed 19 measured shifts of the substrate's own top atoms by 0.07 eV on average, or 20% of their mean size (RPBE by 0.06 eV and PBEsol by 0.06 eV), and by 0.1 at most, and had the right sign in 15 of the 15 of 0.2 eV or more. It missed 34 binding energies by 0.20 eV on average, or 0.05% (RPBE by 0.26 eV and PBEsol by 0.27 eV), and by 0.7 at most. In a change of those from one species or surface to another it missed by 0.29 eV, or 23% of the changes' mean size. That met our own marks. It had no case like this one, with such a species on this sort of substrate, so these values' errors may be larger. The scale of As and Co is set in a metallic crystal, and carries over to other materials less well. On such scales r²SCAN's binding energies of gases were off from measurements by -0.1 to +0.1 eV for Sn, -1.2 to -0.3 eV for Ti, -1.1 to -0.3 eV for Cr, +0.3 to +0.4 eV for Fe and +0.2 to +0.9 eV for Co (at most 0.3%), and no other element was tested. A distance between such a line and another element's has that error too, and shifts between like compounds should be surer. On the molecules by which we chose the PAW files, r²SCAN's shifts differed on average from those of all-electron PySCF, whose whole core relaxes, by 0.07 eV for As (3%; 3 molecules; 0.03 eV in the final-state part alone) and 0.04 eV for Co (5%; 2 molecules; 0.17 eV in the final-state part alone). In tests on Al, Cu or Ru, a line moved by 0.02 eV on average and 0.07 at most with the holes twice as far apart, at the same coverage (6 holes, in PBEsol); by 0.01 eV on average and 0.02 at most with a finer k-mesh (6 holes, in PBEsol); by 0.04 eV on average and 0.14 at most with a cutoff of 600 eV and exact projectors (6 holes, in r²SCAN). At the top of a tall species the holes' distance moved one by 0.11 eV. No thicker slab of a metal was tested. No shift of a surface species from a free molecule was checked against measurements, and such a one also has the error of the face's vacuum level. The lines are for this coverage, and include the field of the species in the other cells. In three PBEsol tests outside metals, a quarter of the coverage moved a line by 0.14 to 0.37 eV, or 14 to 27% of the species' change to the vacuum level. A line also depends on its structure: bonds 0.02 Å shorter moved one molecule's Hf 4f by 0.22 eV.", "substrate": {"about": "Its own lines are of a hole in a supercell of 36 atoms of the bulk crystal, at the slab's calculated lattice. The scales' crystals have lattices of their own, so even a pure metal's line can differ a little from the one that sets its scale.", "binding_energy_eV": {"Co 2p3/2": {"r²SCAN": 778.42, "RPBE": 778.29, "PBEsol": 778.35}}, "clean_face's_work_function_eV": {"r²SCAN": 5.01, "RPBE": 4.78, "PBEsol": 5.1}, "work_function_with_the_species_in_r²SCAN_eV": 5.01}, "lines": [{"line": "As 3d5/2", "atom": "As1", "which_is": "As, bonded to 3 Co of the surface", "atoms_like_it_with_itself": 1, "bond_lengths_ang": {"surface Co": [2.27, 2.29, 2.43]}, "height_over_the_clean_face's_outermost_heavy_atom_ang": 1.8, "binding_energy_eV": {"r²SCAN": 39.98, "RPBE": 40.25, "PBEsol": 40.33}, "shifts": [{"from": "free AsH3's As bonded to 3 H", "eV": {"r²SCAN": -3.95, "RPBE": -3.89, "PBEsol": -3.47}, "initial-state_part_in_r²SCAN_eV": 0.61, "final-state_part_in_r²SCAN_eV": -4.56}], "in_r²SCAN": {"bader_charge_without_and_with_the_hole_e": [-0.17, -0.48], "species'_gain_of_bader_electrons_with_the_hole": 1.3, "correction_for_the_hole's_images_already_included_eV": 0.0}}, {"line": "Co 2p3/2", "atom": "Co2", "which_is": "surface Co bonded to H and 9 Co, and to As of the species", "atoms_like_it_with_itself": 1, "bond_lengths_ang": {"H": [1.74], "Co": "2.46 to 2.50", "species As": [2.43]}, "height_over_the_clean_face's_outermost_heavy_atom_ang": 0.1, "doubt": "The atom has a moment, so its measured line is split by the hole's spin, and this is only about the mean of those parts.", "binding_energy_eV": {"r²SCAN": 778.35, "RPBE": 778.17, "PBEsol": 778.2}, "shifts": [{"from": "the substrate's own line", "eV": {"r²SCAN": -0.06, "RPBE": -0.13, "PBEsol": -0.15}, "initial-state_part_in_r²SCAN_eV": -0.05, "final-state_part_in_r²SCAN_eV": -0.01}], "in_r²SCAN": {"bader_charge_without_and_with_the_hole_e": [0.09, -0.03], "moment_without_and_with_the_hole_muB": [1.68, 0.3], "correction_for_the_hole's_images_already_included_eV": 0.0}}, {"line": "Co 2p3/2", "atom": "Co3", "which_is": "surface Co bonded to 2 H and 9 Co", "atoms_like_it_with_itself": 1, "bond_lengths_ang": {"H": [1.71, 1.73], "Co": "2.43 to 2.49"}, "height_over_the_clean_face's_outermost_heavy_atom_ang": 0.1, "doubt": "The atom has a moment, so its measured line is split by the hole's spin, and this is only about the mean of those parts.", "binding_energy_eV": {"r²SCAN": 778.4, "RPBE": 778.21, "PBEsol": 778.23}, "shifts": [{"from": "the substrate's own line", "eV": {"r²SCAN": -0.01, "RPBE": -0.09, "PBEsol": -0.12}, "initial-state_part_in_r²SCAN_eV": -0.04, "final-state_part_in_r²SCAN_eV": 0.03}], "in_r²SCAN": {"bader_charge_without_and_with_the_hole_e": [0.14, 0.01], "moment_without_and_with_the_hole_muB": [1.74, 0.4], "correction_for_the_hole's_images_already_included_eV": 0.0}}, {"line": "Co 2p3/2", "atom": "Co4", "which_is": "surface Co bonded to 9 Co, and to As of the species", "atoms_like_it_with_itself": 2, "bond_lengths_ang": {"Co": "2.40 to 2.57", "species As": [2.29]}, "height_over_the_clean_face's_outermost_heavy_atom_ang": 0.0, "doubt": "The atom has a moment, so its measured line is split by the hole's spin, and this is only about the mean of those parts.", "binding_energy_eV": {"r²SCAN": 778.37, "RPBE": 778.22, "PBEsol": 778.26}, "shifts": [{"from": "the substrate's own line", "eV": {"r²SCAN": -0.05, "RPBE": -0.07, "PBEsol": -0.09}, "initial-state_part_in_r²SCAN_eV": -0.06, "final-state_part_in_r²SCAN_eV": 0.01}], "in_r²SCAN": {"bader_charge_without_and_with_the_hole_e": [-0.04, -0.14], "moment_without_and_with_the_hole_muB": [1.67, 0.35], "correction_for_the_hole's_images_already_included_eV": 0.0}}, {"line": "Co 2p3/2", "atom": "Co5", "which_is": "surface Co bonded to H and 9 Co", "atoms_like_it_with_itself": 6, "bond_lengths_ang": {"H": [1.73], "Co": "2.40 to 2.48"}, "height_over_the_clean_face's_outermost_heavy_atom_ang": 0.0, "doubt": "The atom has a moment, so its measured line is split by the hole's spin, and this is only about the mean of those parts.", "binding_energy_eV": {"r²SCAN": 778.38, "RPBE": 778.15, "PBEsol": 778.18}, "shifts": [{"from": "the substrate's own line", "eV": {"r²SCAN": -0.03, "RPBE": -0.14, "PBEsol": -0.17}, "initial-state_part_in_r²SCAN_eV": -0.04, "final-state_part_in_r²SCAN_eV": 0.01}], "in_r²SCAN": {"bader_charge_without_and_with_the_hole_e": [0.07, -0.05], "moment_without_and_with_the_hole_muB": [1.82, 0.46], "range_of_the_like_atoms'_initial-state_shifts_from_this_one_eV": [-0.03, 0.04], "correction_for_the_hole's_images_already_included_eV": 0.0}}], "agreement_of_the_functionals": {"shifts_whose_sign_they_agree_on": 1, "shifts_whose_sign_they_disagree_on": 0, "other_shifts_within_0.1_eV_of_zero_in_one_or_more": 4, "their_mean_span": "0.17 eV, or 20% of the shifts' mean size"}, "clean_face's_top_atoms'_binding_energies_in_r²SCAN_eV": ["Co bonded to 9 Co, 0.0 Å deep: 778.28", "Co bonded to 12 Co, 1.9 Å deep: 778.47"], "structure": {"about": "In Å, with z along the outward normal. The atoms with lines are numbered, and the rest of the species and the slab's nearest atoms follow.", "cell_ang": [[9.853, 0.0, 0.0], [-4.927, 8.533, 0.0], [0.0, 0.0, 18.0]], "atoms": ["As1 0.00 0.00 0.00", "Co2 0.04 -1.73 -1.70", "Co3 1.27 -3.86 -1.78", "Co4 1.31 0.41 -1.82", "Co5 4.97 -1.75 -1.83", "H 2.49 -4.60 -0.83", "H 3.79 -1.02 -0.81", "H 0.04 -3.19 -0.76", "Co -1.26 0.40 -1.84", "Co 1.25 -1.03 -3.74", "Co 2.50 1.11 -3.79", "Co 4.95 -3.16 -3.77", "Co 6.18 -1.03 -3.79", "Co 0.03 1.10 -3.76", "Co 0.04 -3.15 -3.75", "Co 2.49 -3.16 -3.76", "Co 3.72 -1.03 -3.79", "Co 3.74 0.40 -1.83", "Co 2.51 2.53 -1.88", "Co 7.41 -1.73 -1.86", "Co 1.26 -5.28 -3.78", "Co 2.51 -1.73 -1.79", "Co 0.05 2.51 -1.81", "Co 3.73 -3.89 -1.83", "Co 6.19 -3.88 -1.88", "Co -1.19 -3.86 -1.82", "Co 2.49 -6.01 -1.83", "Co 6.20 0.41 -1.87", "Co 0.02 -6.01 -1.86"]}, "run_times": ["the ground state of a slab in VASP, in PBEsol and then RPBE and then r²SCAN (68 atoms): 3,789 s on 16 vCPUs (AMD EPYC).", "a core hole of a slab in VASP, in PBEsol and then RPBE and then r²SCAN, 5 runs (68 atoms): 2,619 to 4,907 s each on 16 vCPUs (AMD EPYC)."]}